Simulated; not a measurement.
{"series": "Capture at the levels of Mg_Hf–Ti_Hf in monoclinic HfO₂", "what_changes": "the charge", "about": "These values are gathered from the members' own records, and the series may have further members that aren't given here. A pair of members is compared in the methods that have both. The methods disagree on it if two put it in opposite orders, each by more than any stated margin, and it's otherwise too close to tell if one is within that margin. Signs are counted likewise. A percentage is null where the mean size is within the margin. Agreement between methods doesn't show that they're right.", "quantities": [{"quantity": "the level above the valence band, in eV", "methods_and_checks": ["DFT, in supercells of 120 to 224 sites, with the screened hybrid HSE06, r²SCAN with 1/ε∞ of exact exchange (DD-r²SCAN), the middle-range hybrid HISS and plain r²SCAN. Each has its own band edges and its own curves, along the line between the two charges' minima. A small v is a vacancy. HSE06's levels passed their lab check, missing 55 measured ones, mostly in Si, Ge and GaN, by 0.13 eV on average (10% of the gap), while HISS's and r²SCAN's failed it. HSE06's differences within a host missed by 0.14 eV, nearly their own mean size, its only three in oxides were about 0.4 eV too shallow, and no gate oxide or silicon nitride was checked."], "members": [{"member": "(-1/-2)", "note": "-1 is never the stable charge.", "HSE06": 1.03, "DD-r²SCAN": 1.54, "HISS": 1.61, "r²SCAN": 0.36}, {"member": "(-2/-3)", "note": "Its own record has further notes.", "HSE06": 4.37, "DD-r²SCAN": 4.68, "HISS": 4.57, "r²SCAN": 3.91}], "agreement": {"margin": 0.03, "all methods": {"on_each_member's_sign": {"disagree": 0}, "on_each_pair's_order": {"disagree": 0}}, "DD-r²SCAN against HSE06": {"on_each_member's_sign": {"disagree": 0}, "on_each_pair's_order": {"disagree": 0}, "mean_difference": 0.41, "mean_absolute_difference_as_percent_of_the_mean_size": 15.2, "mean_absolute_difference_in_changes_between_members_as_percent_of_their_mean_size": 6.0}, "HISS against HSE06": {"on_each_member's_sign": {"disagree": 0}, "on_each_pair's_order": {"disagree": 0}, "mean_difference": 0.39, "mean_absolute_difference_as_percent_of_the_mean_size": 14.4, "mean_absolute_difference_in_changes_between_members_as_percent_of_their_mean_size": 11.4}, "r²SCAN against HSE06": {"on_each_member's_sign": {"disagree": 0}, "on_each_pair's_order": {"disagree": 0}, "mean_difference": -0.565, "mean_absolute_difference_as_percent_of_the_mean_size": 20.9, "mean_absolute_difference_in_changes_between_members_as_percent_of_their_mean_size": 6.3}}}, {"quantity": "the mean of the two charges' relaxation energies, in eV", "methods_and_checks": ["DFT, in supercells of 120 to 224 sites, with the screened hybrid HSE06, r²SCAN with 1/ε∞ of exact exchange (DD-r²SCAN), the middle-range hybrid HISS and plain r²SCAN. Each has its own band edges and its own curves, along the line between the two charges' minima. A small v is a vacancy. These missed their lab check: 20 in HSE06, mostly in GaN, were too large by 0.17 eV on average (53% of their mean), as an offset and not a factor, though changes within a host were good to 28%."], "members": [{"member": "(-1/-2)", "note": "-1 is never the stable charge. HSE06's, DD-r²SCAN's and r²SCAN's rest on an extended curve.", "HSE06": 1.26, "DD-r²SCAN": 1.41, "HISS": 1.52}, {"member": "(-2/-3)", "note": "Its own record has further notes.", "HSE06": 1.07, "DD-r²SCAN": 1.1, "HISS": 1.18, "r²SCAN": 0.9}]}, {"quantity": "the classical barrier to capturing an electron, in eV, where the level is in the gap and the curves give one under 2.5", "methods_and_checks": ["DFT, in supercells of 120 to 224 sites, with the screened hybrid HSE06, r²SCAN with 1/ε∞ of exact exchange (DD-r²SCAN), the middle-range hybrid HISS and plain r²SCAN. Each has its own band edges and its own curves, along the line between the two charges' minima. A small v is a vacancy. These missed their lab check: half of 16 in HSE06 were 0.12 to 2.3 eV where the measured activation energy is under 0.09, so a high one doesn't show that the real capture is slow."], "members": [{"member": "(-1/-2)", "note": "-1 is never the stable charge."}, {"member": "(-2/-3)", "note": "Its own record has further notes.", "HSE06": 0.02, "r²SCAN": 0.01}]}]}